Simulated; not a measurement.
{"property": "capture of carriers at a defect's level", "host": "wurtzite AlN", "formula": "AlN", "space_group": "P6_3mc", "defect": "Hf on a site of Al next to an interstitial H", "symbol": "Hf_Al–H_i", "level": "(+1/0)", "series": ["Capture at the levels of Hf_Al–H_i in wurtzite AlN", "Capture at the (+1/0) level of Hf_Al in wurtzite AlN, alone and with a neighbouring defect", "Capture at the (+1/0) level of H_i in wurtzite AlN, alone and with a neighbouring defect"], "method": "Every value is calculated by DFT, and not measured, in our plane-wave PAW DFT code. Each is under its method's name: the screened hybrid HSE06; DD-r²SCAN, which is r²SCAN with a share of 1/ε∞ = 0.236 of unscreened exact exchange; the middle-range hybrid HISS; or plain r²SCAN, whose gap is too narrow. The cell has 160 sites, on r²SCAN's lattice, with one mean-value k-point and smooth cutoffs centred on 480 eV (HSE06 and HISS) and 510 eV (DD-r²SCAN and r²SCAN). Each charge's start came from a search of many sites, shapes and spins in r²SCAN and HSE06, on an earlier build. HSE06 relaxed those starts. To find two states that a downhill path joins, one charge's structure is then given the other charge and relaxed. Each method relaxed both states at those spins, and followed each along the line through the minima, with closed shells kept unpolarised. Lower electronic states were searched for at both minima's structures, and not at the other points. The points take a looser SCF tolerance than the default, which moved a test's energy by under 0.2 meV. Where the carrier leaves its orbital on the defect, the difference of the two curves is extended as a straight line. Levels have Kumagai and Oba's correction (Phys. Rev. B 89, 195205), and count from that method's own band edges. The ions beyond the cell are added, as a second vibration that a point charge displaces, to the relaxation energies, Huang–Rhys factors, light, barriers and cross-sections. Cross-sections follow Alkauskas, Yan and Van de Walle (Phys. Rev. B 90, 075202), on each method's anharmonic curves. All take HSE06's electron–phonon coupling with the bands within 26 meV of the edge, uncorrected for the cell's charge, and a point charge's Sommerfeld factor at HSE06's harmonic mean mass. That analysis is by our own code. There is no spin–orbit coupling, dispersion term, vibrational entropy or narrowing of the gap by vibrations.", "lab_check": {"result": "This kind missed most of the marks that were set before it was compared with measurements. Only its levels passed. The figures are HSE06's, mostly for Si, Ge and GaN, and no gate oxide or silicon nitride was checked.", "levels": "Passed in HSE06 and DD-r²SCAN, and missed in the other two. 55 of 57 were found, and missed by 0.13 eV on average (10% of the gap), and by up to 0.67. DD-r²SCAN's missed by 0.13, HISS's by 0.18 and r²SCAN's by 0.28. Differences within a host missed by 0.14 eV, which is 90% of their mean size, though those over 0.2 eV had the right sign in 93% of pairs. The only three in oxides (Ga₂O₃ and ZnO) were all about 0.4 eV too shallow (34 to 71% of their depth). HSE06's gaps of GaN and AlN are 8% too narrow, and the other hybrids' 5 to 16% too wide. Oxides' gaps may be further off.", "relaxation_energies": "Missed. 20 were too large by 0.17 eV on average (53% of the measured mean), as an offset and not a factor, and the other hybrids' were larger still. In GaN about 0.07 eV of that comes from how the measured ones are defined. Changes within a host were good to 28%, and those over 0.1 eV had the right sign in 96% of pairs. Ten phonon energies were 37% too low, largely as they leave out the ions beyond the cell.", "light": "Missed. All 16 energies were too low, by 0.45 eV on average (17%; DD-r²SCAN's missed by 12% and HISS's by 11%) and by up to 1.3 in ZnO, though changes over 0.2 eV within a host all had the right sign. Ten widths in GaN were within 11% on average, but their order was unreliable.", "cross_sections": "Missed badly. 30 of 44 got a value. The 16 that release under three times their relaxation energy were off by a median factor of 10, and by up to 10⁵. The other 14 were off by a median factor of about 6,000, and by up to 10¹⁰ or more, nearly all too low, as were all 7 at attractive centres.", "barriers": "Missed. The cross-sections' own had a value for only 11, which missed by 0.02 eV on average, or as much as their size. Of the 16 classical barriers on the curves, 8 were under 0.1 eV, and the rest were 0.12 to 2.3 eV. So a high barrier or a small cross-section here doesn't show that the real capture is slow."}, "known_error": "A random sample, of 69 levels of 25 defects, was repeated in HSE06 in a cell about twice as large, at one k-point. In gaps over 2 eV the levels moved by 0.3% of the gap on average, the relaxation energies by 1.5% of their mean and the barriers by 5% of theirs. In narrower gaps those were 1.3%, 7% and 27%, the last mostly in a few cases. Cross-sections typically moved under twofold, but at worst by over 10⁵ (in Ge). By the later, fuller set of those repeats, about one in nine distances between the minima, and one in seven Huang–Rhys factors, moved by 10% or more. Searching 26 crossings in all coordinates changed their barriers by about 20% of their mean, and lowered 5 by over 0.1 eV. In a small cell, VASP's HSE06 repeated 172 sums of the two relaxation energies to 0.3% of their mean in the wider gaps, and to 0.5% in the narrower. In one more it ended in another electronic state, and was 55% higher. A barrier that rests on an extended curve is rough. Searching 61 defects again, with three times the random moves, found a lower state at 7 of their 183 stable charges (4%).", "definitions": "Q is the mass-weighted distance along the straight line from the higher charge's minimum (x = 0) to the lower's (x = 1). A charge's relaxation energy is its energy at the other's structure above its own minimum. Its phonon energy is from the cell's curvature along Q about that minimum, and its Huang–Rhys factor counts the phonons in its relaxation. A barrier on the curves is the least classical energy at which the two states meet, with the carrier at its band's edge. Tunnelling or a crossing off the line can make a real activation energy far lower, and a repulsive centre's field adds to it. Marcus's is (released − λ)²/4λ, for the mean relaxation energy λ, where the two are within twofold. A capture is inverted if it releases more than the final charge's relaxation energy. Light's energies are vertical ones, between the level and that band's edge. They're given where they lie in the gap and both charges keep the carrier on the defect, and don't show that it glows. A width is at half height, for a Gaussian. It takes one vibration along the line for all those in the cell, and so is narrower than they would give wherever soft and stiff ones both take part. A cross-section is for direct capture by many phonons alone, into one final structure, and is the coefficient over √(3kT/m), with the density-of-states mass. It leaves out capture through excited or hydrogen-like states, other vibrations, Auger capture and light, so a real one can be far larger. The carrier is taken to be in its band, though many oxides trap holes by themselves. A host's atom between the sites, with an empty site beside it, has sometimes just swung aside by about 1 Å, with its bonds whole. A small v is a vacancy.", "notes_with_values_in_HSE06_unless_they_name_another_method": ["Some of these results are doubtful; see the notes after them."], "band_gap_eV": {"HSE06": 5.59, "DD-r²SCAN": 6.65, "HISS": 6.62, "r²SCAN": 4.91}, "level_above_valence_band_eV": {"HSE06": 1.34, "DD-r²SCAN": 1.79, "HISS": 1.67, "r²SCAN": 0.86}, "distance_between_the_minima_u½Å": {"HSE06": 1.46, "DD-r²SCAN": 1.51, "HISS": 1.53, "r²SCAN": 1.39}, "longest_move_of_an_atom_Å": {"HSE06": 0.28, "DD-r²SCAN": 0.29, "HISS": 0.3, "r²SCAN": 0.23}, "part_of_each_relaxation_energy_from_ions_beyond_the_cell_eV": 0.2, "states": [{"charge": 1, "net_spin_μB": 1, "structure_in_HSE06": "One Hf lies on a 4-fold site of Al, with 5 N at 2.03 to 2.92 Å and 1 H at 2.08 Å. One H lies between the sites, with 3 Al at 2.00 to 2.38 Å, 4 N at 2.04 to 2.29 Å and 1 Hf at 2.08 Å. Those two atoms are 2.08 Å apart.", "relaxation_energy_eV": {"HSE06": 0.96, "DD-r²SCAN": 1.04, "HISS": 1.12, "r²SCAN": 0.81}, "phonon_energy_meV": {"HSE06": 57, "DD-r²SCAN": 58, "HISS": 59, "r²SCAN": 53}, "Huang_Rhys_factor": {"HSE06": 15.0, "DD-r²SCAN": 16.0, "HISS": 17.0, "r²SCAN": 13.0}}, {"charge": 0, "net_spin_μB": 0, "structure_in_HSE06": "One Hf lies on a 4-fold site of Al, with 1 H at 1.86 Å and 4 N at 2.04 to 2.10 Å. One H lies between the sites, with 2 Al at 1.81 Å and 1 Hf at 1.86 Å. Those two atoms are 1.86 Å apart.", "relaxation_energy_eV": {"HSE06": 1.29, "DD-r²SCAN": 1.41, "HISS": 1.47, "r²SCAN": 1.14}, "phonon_energy_meV": {"HSE06": 67, "DD-r²SCAN": 68, "HISS": 69, "r²SCAN": 66}, "Huang_Rhys_factor": {"HSE06": 18.0, "DD-r²SCAN": 19.0, "HISS": 20.0, "r²SCAN": 16.0}}], "electron_capture": {"reaction": "Hf_Al–H_i(+1) + e⁻ → Hf_Al–H_i(0)", "centre": "attractive", "energy_released_eV": {"HSE06": 4.26, "DD-r²SCAN": 4.86, "HISS": 4.95, "r²SCAN": 4.05}, "barrier_on_the_curves_eV": {"HSE06": 1.48, "DD-r²SCAN": 1.9, "HISS": 1.87, "r²SCAN": 1.49}, "Marcus's_barrier_eV": {"HSE06": 2.17, "DD-r²SCAN": "over 2.5", "HISS": "over 2.5", "r²SCAN": 2.42}, "emitted_light_eV": {"HSE06": 2.96, "DD-r²SCAN": 3.45, "HISS": 3.47, "r²SCAN": 2.91}, "its_width_at_0_K_eV": {"HSE06": 0.75, "DD-r²SCAN": 0.78, "HISS": 0.8, "r²SCAN": 0.71}, "absorbed_light_that_frees_the_carrier_eV": {"HSE06": 5.22, "DD-r²SCAN": 5.9, "HISS": 6.06, "r²SCAN": 4.86}, "doubts_on_the_cross_section": "In HSE06 the capture releases over three times its relaxation energy, where one vibration gives far too little, and other routes usually take over. An attractive centre often captures much faster through its hydrogen-like states.", "direct_multiphonon_cross_section_at_300_K_cm²": {"HSE06": "under 1e-24", "DD-r²SCAN": "under 1e-24", "HISS": "under 1e-24", "r²SCAN": "under 1e-24"}, "in_HSE06": {"coupling_eV_per_u½Å": 0.028, "coupling_taken_at": "Hf_Al–H_i(0)", "Sommerfeld_factor_at_300_K": 11.0}}, "hole_capture": {"reaction": "Hf_Al–H_i(0) + h⁺ → Hf_Al–H_i(+1)", "centre": "neutral", "energy_released_eV": {"HSE06": 1.34, "DD-r²SCAN": 1.79, "HISS": 1.67, "r²SCAN": 0.86}, "barrier_rests_on_an_extended_curve_in": "r²SCAN", "barrier_on_the_curves_eV": {"HSE06": 0.06, "DD-r²SCAN": 0.24, "HISS": 0.12, "r²SCAN": 0.0}, "Marcus's_barrier_eV": {"HSE06": 0.01, "DD-r²SCAN": 0.07, "HISS": 0.03, "r²SCAN": 0.0}, "emitted_light_eV": {"HSE06": 0.38, "DD-r²SCAN": 0.75, "HISS": 0.55}, "its_width_at_0_K_eV": {"DD-r²SCAN": 0.56}, "absorbed_light_that_frees_the_carrier_eV": {"HSE06": 2.63, "DD-r²SCAN": 3.2, "HISS": 3.14, "r²SCAN": 2.0}, "direct_multiphonon_cross_section_at_300_K_cm²": {"HSE06": 3.9e-17, "DD-r²SCAN": 3e-18, "HISS": 1.7e-17, "r²SCAN": 1e-16}, "its_range_among_the_hybrids_in_decades": 1.1, "in_HSE06": {"coupling_eV_per_u½Å": 0.0042, "coupling_taken_at": "Hf_Al–H_i(+1)", "Sommerfeld_factor_at_300_K": 1.0, "coefficient_at_300_K_cm³_per_s": 3.6e-10, "cross_section_cm²": {"150 K": 5.2e-17, "450 K": 3.6e-17}, "its_activation_energy_near_300_K_eV": -0.01}}, "agreement_between_methods": {"the_level_lies": {"in the gap's lower half": "HSE06, DD-r²SCAN, HISS and r²SCAN"}, "the_lower_barrier_on_the_curves_is": {"the hole's": "HSE06, DD-r²SCAN, HISS and r²SCAN"}, "the_electron's_capture_is": {"inverted": "HSE06, DD-r²SCAN, HISS and r²SCAN"}, "the_hole's_capture_is": {"inverted": "HSE06, DD-r²SCAN, HISS and r²SCAN"}, "range_of_λ_among_the_hybrids_as_percent_of_its_mean": 14}, "atoms_in_HSE06": {"orbital_that_takes_the_carrier": "By Löwdin's projections at x = 0.5 and one k-point, which can make like atoms differ, it has 36% on H1 (mostly s), 9% on N7 (mostly p), 7% on Hf1 (mostly d), 6% on N4 (mostly p), 6% on N3 (mostly p) and 6% on N5 (mostly p), and 2% on the half of the atoms that is furthest from the defect.", "bonds_and_near_distances_that_change_most_Å_from_+1_to_0": ["Hf1–H1 2.082 → 1.855", "Al2–H1 2.007 → 1.812", "Al1–H1 2.004 → 1.815", "Al1–N8 1.868 → 1.936", "Al2–N9 1.867 → 1.934", "N3–Hf1 2.040 → 2.103"], "columns": "atom | place at x = 0, in Å from the defect's middle | move to x = 1, in Å | moments at x = 0 and 1, in μB | Bader charges likewise", "nearest_atoms": ["Hf1 | -0.80 -0.46 -0.48 | 0.05 0.03 0.01 | 0.09 0.00 | 2.37 2.38", "H1 | 0.80 0.46 0.48 | -0.05 -0.04 -0.27 | 0.29 0.00 | -0.21 -0.73", "Al1 | 0.76 2.26 -0.41 | 0.00 -0.11 0.04 | 0.04 0.00 | 2.49 2.49", "Al2 | 2.33 -0.47 -0.41 | -0.09 0.06 0.04 | 0.04 0.00 | 2.49 2.49", "N1 | 0.86 -1.47 -1.06 | -0.01 -0.04 -0.04 | 0.03 0.00 | -2.26 -2.27", "N2 | -0.84 1.48 -1.06 | -0.04 0.02 -0.04 | 0.03 0.00 | -2.26 -2.27", "N3 | -2.50 -1.45 -1.03 | -0.01 0.00 0.01 | 0.03 0.00 | -2.28 -2.34", "N4 | 0.73 2.22 1.51 | 0.00 0.03 0.04 | 0.08 0.00 | -2.42 -2.47", "N5 | 2.29 -0.48 1.51 | 0.03 -0.01 0.04 | 0.08 0.00 | -2.42 -2.47", "N6 | -0.84 -0.49 1.58 | -0.02 -0.01 0.03 | 0.06 0.00 | -2.26 -2.29", "N7 | 2.30 1.33 -1.01 | 0.06 0.03 -0.04 | 0.06 0.00 | -2.44 -2.47", "Al3 | 2.30 1.33 2.11 | -0.01 -0.01 0.00 | 0.01 0.00 | 2.48 2.48", "N8 | 0.74 4.04 -0.99 | 0.00 -0.05 0.02 | 0.00 0.00 | -2.48 -2.48", "N9 | 3.86 -1.38 -0.99 | -0.04 0.02 0.02 | 0.00 0.00 | -2.48 -2.48"]}, "curves_in_HSE06": {"columns": "x | Q in u½Å | the cell's energy in eV above its own minimum, of Hf_Al–H_i(+1) | of Hf_Al–H_i(0). Brackets mark a point that the curve leaves out, as one charge's electrons are changing their state there or before it, and a dash one that wasn't obtained.", "points": ["-1.77 | -2.58 | 2.585 | 7.037", "-1.29 | -1.89 | 1.396 | 5.146", "-0.85 | -1.24 | 0.603 | 3.505", "-0.42 | -0.61 | 0.145 | 2.139", "0.00 | 0.00 | 0.000 | 1.094", "0.25 | 0.36 | 0.050 | 0.625", "0.50 | 0.73 | 0.198 | 0.281", "0.75 | 1.09 | 0.437 | 0.071", "1.00 | 1.46 | 0.760 | 0.000", "1.35 | 1.97 | 1.347 | 0.144", "1.72 | 2.50 | (2.107) | 0.603", "2.09 | 3.05 | (3.006) | 1.400", "2.48 | 3.62 | – | 2.596"]}, "repeats": {"HSE06_in_72_sites_at_one_k_point": {"level_above_valence_band_eV": 1.3, "distance_u½Å": 1.43, "relaxation_energies_eV": [0.96, 1.29], "barriers_eV": {"electron": 1.55, "hole": 0.04}, "sum_of_that_cell's_own_two_relaxation_energies_at_those_structures_eV": {"HSE06 in our DFT code": 1.728, "HSE06 in VASP 6.6.1, at 600 eV": 1.731, "the RPA on HSE06's orbitals, in our DFT code, for which one k-point is rough, above all in a narrow gap": 1.795}}, "HSE06_in_320_sites_at_one_k_point": {"level_above_valence_band_eV": 1.35, "distance_u½Å": 1.51, "relaxation_energies_eV": [0.96, 1.29], "barriers_eV": {"electron": 1.49, "hole": 0.07}, "cross_sections_at_300_K_cm²": {"electron": "under 1e-24", "hole": 5.3e-17}}, "hole's_barrier_in_HSE06_by_a_search_in_all_coordinates_eV": "0.05, by extrapolation"}, "host_crystal": {"primitive_cell_Å": ["3.1071 0.0000 0.0000", "-1.5536 2.6908 0.0000", "0.0000 0.0000 4.9789"], "supercell_matrix": [[-4, 0, 0], [1, -2, 2], [2, 5, 0]], "nearest_image_Å": 12.4, "means_over_directions_in_r²SCAN": {"optical_permittivity": 4.24, "static_permittivity": 8.23, "mean_longitudinal_optical_phonon_meV": 113}, "masses_of_one_band_and_valley_in_HSE06": {"electron": {"density_of_states": 0.3, "harmonic_mean": 0.3}, "hole": {"density_of_states": 1.6, "harmonic_mean": 0.64}}}, "notes_on_the_results": {"notes_with_values_in_HSE06_unless_they_name_another_method": ["Hf_Al–H_i(+1) is never the lowest charge (a negative U), by at least 1.04 eV: +2 and 0 are equal at 2.38 eV from the valence band's edge."]}, "run_times": ["HSE06 relaxation and search for lower electronic states in our DFT code, 3 runs (161 atoms): 16 to 19 s each on one H100.", "HSE06 in our DFT code: both charges' relaxations, the points of both curves, and the searches for lower electronic states, 3 runs (73 to 321 atoms): 68 to 301 s each on one H100.", "HSE06 relaxation of the perfect supercell, and band edges in the primitive cell, in our DFT code, 3 runs (72 to 320 atoms): 11 to 24 s each on one H200.", "HSE06 electron–phonon couplings with the band edges in our DFT code, 2 runs (161 to 321 atoms): 95 to 254 s each on one H100.", "DD-r²SCAN in our DFT code: both charges' relaxations, the points of both curves, and the searches for lower electronic states (161 atoms): 139 s on one H100.", "DD-r²SCAN relaxation of the perfect supercell, and band edges in the primitive cell, in our DFT code (160 atoms): 17 s on one H200.", "HISS in our DFT code: both charges' relaxations, the points of both curves, and the searches for lower electronic states (161 atoms): 220 s on one H100.", "HISS relaxation of the perfect supercell, and band edges in the primitive cell, in our DFT code (160 atoms): 34 s on one H200.", "r²SCAN in our DFT code: both charges' relaxations, the points of both curves, and the searches for lower electronic states (161 atoms): 444 s on 32 vCPUs (Intel Xeon 6975P-C).", "r²SCAN relaxation of the perfect supercell, and band edges in the primitive cell, in our DFT code (160 atoms): 12 s on one H200.", "HSE06 search for the two states' crossing in all coordinates, in our DFT code (161 atoms): 151 s on one H100.", "two points in the RPA on HSE06's orbitals in our DFT code, in the small cell, 2 runs (73 atoms): 82 to 136 s each on one H100."]}